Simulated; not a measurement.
{"formula": "Sc8Ag2Al", "space_group": "C2/m", "property": "plasma frequency and Fermi velocity", "method": {"name": "r²SCAN", "program": "The DFT code and BoltzTraP2 26.3.1", "known_error": "In our tests on 28 metals, its plasma frequencies missed the measured ones by 13% in the median and were mostly too high, most of all in the magnets Fe and FeSn, at 1.7 and 2.6 times the measured."}, "notes": ["BoltzTraP2 interpolated the bands from 6804 irreducible k-points. The sums over the Fermi surface are at 300 K, without spin–orbit coupling. The plasma frequency is Drude's, unscreened. All electrons are taken to have one mean free path λ, which isn't calculated. Correlations that make electrons heavier are left out.", "These are the figures of the magnetic order that is given, and can change much with that order."], "caution": "The crystal's structure or ground state is in some doubt; see the notes after the results.", "values": {"plasma_frequency_eV": 1.7, "rms_fermi_velocity_1e5_m_per_s": 1.39, "resistivity_times_mean_free_path_1e-16_ohm_m2": 25.7, "lowest_plasma_frequency_eV": 1.46, "highest_plasma_frequency_eV": 1.99, "resistivity_times_mean_free_path_along_best_axis_1e-16_ohm_m2": 18.6, "resistivity_times_mean_free_path_along_worst_axis_1e-16_ohm_m2": 34.3}, "structure": {"cell": {"a": 14.992, "b": 4.791, "c": 7.686, "beta": 118.34}, "sites": [["Sc", "4i", 0.0975, 0, 0.4533], ["Sc", "4i", 0.1823, 0, 0.9541], ["Sc", "4i", 0.3596, 0, 0.8074], ["Sc", "4i", 0.4378, 0, 0.2758], ["Ag", "4i", 0.281, 0, 0.3807], ["Al", "2a", 0, 0, 0]], "relaxed_in": "r²SCAN", "starting_structure": "a calculated one from the Alexandria database"}, "ground_state": {"method": "r²SCAN", "program": "dft", "energy_above_hull_meV_per_atom": 75, "magnetic_order": "antiferromagnetic", "kind_of_order_is_decided_in_this_method": false}, "notes_on_the_results": {"notes": ["The plasma frequency is 1.99 eV along b, 1.59 at 17° from [10−1] and 1.46 at 23° from [101], with a root mean square of 1.70. On their own k-mesh, these sums have 1.25 states per eV and atom at the Fermi level.", "The resistivity times λ is 18.6 × 10⁻¹⁶ Ω m² along b, 29.6 at 15° from [10−1] and 34.3 at 25° from [101], with a harmonic mean of 25.7.", "The remaining notes are on the crystal's structure and ground state.", "The magnetic order is undecided, since the lowest states are too close to rank with confidence. DFT often gives a metal weak moments that the real one lacks, so this one's may not be real."]}, "run_times": {"this_property": ["r²SCAN single point with band energies, 27 runs (22 atoms, 240 k-points, spin-polarised): from 78 s (bands at 51 k-points) to 4.5 min (bands at 320 k-points) on 16 vCPUs (AMD EPYC), summing to 92 min.", "BoltzTraP2, band interpolation and Boltzmann transport, 5 runs (22 atoms, 30 bands): from 7 s (51 irreducible k-points) to 58 s (2,482 irreducible k-points) on 4 vCPUs (AMD EPYC), summing to 92 s.", "BoltzTraP2, band interpolation and Boltzmann transport (22 atoms, 30 bands, 6,804 irreducible k-points): 3.5 min on 32 vCPUs (AMD EPYC).", "Together these used 26 vCPU-hours."]}}